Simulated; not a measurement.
{"formula": "SrSbSe2F", "space_group": "P4/nmm", "property": "surface energy and work function", "of": {"face": "(1 0 0)", "termination": "SrSbSe2F, with SrSbSe2F at 2.04 Å beneath it as cut"}, "method": {"name": "r²SCAN+rVV10 on a slab", "program": "dft", "known_error": "In our r²SCAN tests, work functions were 0.2 eV too low on average and up to 0.7 (37 faces of 16 crystals), and five elements' mean surface energies within 21% of measurement; compounds' are untested."}, "notes": ["The surface stress is rough: in our test on one face of a metal, it went from 0.8 to 1.9 N/m with the mesh and the thickness.", "Layers, chains or molecules can stay where the learned potential left them, with forces under the limit, so the outer atoms' moves are unsure.", "The cut breaks 6.8 Sb–Se (2.90 Å), 6.8 Sr–Se (3.17 Å) and 3.4 Sr–F (2.48 Å) bonds per nm², for the two new faces together.", "The slab is bare and stoichiometric. A learned potential (PET-OMat) chose its cut and starting positions, from which r²SCAN+rVV10 relaxed it, with its middle held. A reconstruction may have been missed, and no other thickness was tried.", "The values leave out spin–orbit coupling.", "The remaining notes are on the crystal's structure and ground state.", "The ground state's two gaps alone don't show whether spin–orbit coupling has inverted the bands."], "caution": "Some of these results are doubtful; see the notes after them.", "structure": {"origin_choice": 2, "cell": {"a": 4.082, "c": 14.319}, "sites": [["Sr", "2c", 0.25, 0.25, 0.099], ["Sb", "2c", 0.25, 0.25, 0.6331], ["Se", "2c", 0.25, 0.25, 0.3894], ["Se", "2c", 0.25, 0.25, 0.8094], ["F", "2a", 0.75, 0.25, 0]], "relaxed_in": "r²SCAN+rVV10", "starting_structure": "a calculated one from the Materials Project", "slab": {"atoms": 30, "thickness_A": 12.2, "surface_cell": {"a": 4.08, "b": 14.32, "gamma": 90.0}}}, "values": {"surface_energy_J_per_m2": 0.55, "work_function_eV": null, "tensile_surface_stress_averaged_over_directions_N_per_m": 0.6, "outer_atoms_move_out_from_slab_middle_A": {"Sr": -0.13, "Sb": 0.03, "Se": {"least": 0.12, "greatest": 0.24}, "F": 0.11}}, "ground_state": {"method": "r²SCAN+rVV10", "program": "dft", "energy_above_hull_meV_per_atom": 0, "magnetic_order": "none"}, "notes_on_the_results": {"notes": ["The crystal has next to no gap, but the slab has one of 0.78 eV, and its Fermi level is taken at the middle of that. So its levels are unreliable, and aren't given as values.", "The remaining notes are on the crystal's structure and ground state.", "The ground state's bands, in r²SCAN+rVV10, touch or overlap only slightly, and that functional can close a real gap."]}, "run_times": {"this_property": ["The learned potential PET-OMat, first guess at the structure, which DFT may not use (10 atoms): 7 s on 4 vCPUs (AMD EPYC).", "The learned potential PET-OMat, screening and relaxations of candidate slabs, 4 runs (at most 128 atoms): from 35 s (1 face) to 3.4 min (13 faces) on 16 vCPUs (Intel Xeon), summing to 6.1 min.", "r²SCAN+rVV10 relaxation in a fixed cell, 4 runs (cell with vacuum): from 44 s (30 atoms, 27 k-points, 7 steps) to 1.8 min (30 atoms, 27 k-points, 8 steps) on 16 vCPUs (AMD EPYC), summing to 5.0 min.", "r²SCAN+rVV10 single point, 7 runs: from 22 s (10 atoms, 896 k-points) to 3.0 min (30 atoms, 56 k-points, cell with vacuum) on 16 vCPUs, summing to 10 min.", "r²SCAN+rVV10 single point with band energies, 4 runs (cell with vacuum): from 68 s to 2.5 min (both of those: 30 atoms, 56 k-points, bands at 21 k-points) on 16 vCPUs (AMD EPYC), summing to 7.4 min.", "Together these used 7.6 vCPU-hours.", "These runs were for 4 cuts of its faces together."]}}